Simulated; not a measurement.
{"series": "one dangling bond's passivants (at H104, a dangling bond on Ga, backed by three As) in a stack of HfO₂ on GaAs(110), by the passivant", "what_changes": "the passivant", "about": "These values are gathered from the members' own records, and the series may have further members that aren't given here. A pair of members is compared in the methods that have both. The methods disagree on it if two put it in opposite orders, each by more than any stated margin, and it's otherwise too close to tell if one is within that margin. Signs are counted likewise. A percentage is null where the mean size is within the margin. Agreement between methods doesn't show that they're right.", "quantities": [{"quantity": "the binding energy against the free atoms or radicals, in eV, with the Fermi level at mid-gap in GaAs", "methods_and_checks": ["Plane-wave PAW DFT, with waves that fade out about a cutoff of 510 eV and end at 561, the one k-point (¼, ¼, ¼) and 0.01 eV of Gaussian smearing. The meta-GGA r²SCAN and the screened hybrid HSE06 each relaxed all the atoms, at a fixed lattice. The learned potential PET-MAD proposed the forms. Each defect is in its lowest held charge, and a group such as OH is whole unless a note says otherwise. A layer's band edges are calculated apart, in the same functional on a k-mesh, and lined up by the potential at its inner atoms. They are the bulk material's, and lack a thin layer's confinement, though a monolayer's are those of the lone sheet. A crystal's have r²SCAN's shift from spin–orbit coupling, which nothing else has, and a glass's lie in the tails of its bands. Against 10 measured activation energies of H₂'s reaction with dangling bonds and of the H's loss, with zero-point terms, HSE06 was 0.35 eV off on average (16% of their size). That missed our marks, but beat predicting no change between like cases. The others' mean misses were: HISS 0.36 eV (17%), r²SCAN 0.39 eV (18%). At the Si and Ge of a channel, its barriers counted from H₂ in the gas were on average 0.33 eV too low (21%), and its energies to free an H atom 0.48 eV too high (18%). Some of the measured barriers count from H₂ dissolved in the oxide, which could move that first error by 0.1 eV (6%) either way. Those are all in Si, SiGe, SiC or SiO₂, and no other material's, passivant's or step's energy was checked. r²SCAN's anharmonic X–H stretches were on average 2.6% from 12 measured ones, some of them on free surfaces. That failed our check, as it did no better between like cases than predicting no change. Against 10 measured levels of dangling bonds at Si and SiC under SiO₂, HSE06 was 0.58 eV off on average (28% of the gap). That failed our check, as it did no better between like cases than predicting no change. On Si its +1/0 levels were on average 0.31 eV too low (28%), and its 0/−1 levels 0.13 eV too high (12%). On SiC those of a C adatom over a second-layer C, which may not be the measured centre, were 2.01 eV too high (62%). Against 46 measured levels of main-group defects in bulk crystals, placed in the middle of such stacks' channels, HSE06 gave a value for 43, and was 0.13 eV off on average (7% of the gap). That missed our marks, but beat predicting no change between like cases. Against 24 measured levels of transition metals placed likewise, HSE06 was 0.18 eV off on average (13% of the gap). That passed our check. Against 9 measured levels in insulators, which are less surely assigned, HSE06 gave a value for 7, and was 0.54 eV off on average (8% of the insulator's calculated gap), mostly too low. That missed our marks, but beat predicting no change between like cases. Against 36 measured valence offsets at insulators, HSE06 was 0.73 eV off on average (36% of their size), mostly too low. That missed our marks, but beat predicting no change between like cases. HSE06's isotropic hyperfine couplings were a median of 22% from 9 measured ones. That missed our marks, but beat predicting no change between like cases. For HfO₂ on GaAs(110), the HSE06 barrier for holes from GaAs into amorphous HfO₂, as a mean over its interfaces, is 0.92 eV (38%) over the median of 3 laboratories' measurements, which span 0.8 eV. For HfO₂ on GaAs(110), the HSE06 barrier for electrons from the valence edge of GaAs into amorphous HfO₂, as a mean over its interfaces, is 1.04 eV (32%) under one laboratory's measurement. On HfO₂ on GaAs(110): Its faces' As was allowed to bond to the film's metal but not to O, which sets a large dipole. One As atom there is threefold. In HSE06 the film's bands, and probably its defects' levels with them, lie 1.1 eV lower against the channel than on a cation-terminated (001) face, and the barrier for electrons is 1.0 eV in place of 2.1."], "members": [{"member": "Cl", "note": "At mid-gap HSE06 has the charge +1 when bare, and 0 with the passivant. The stack was built round an H atom at this site, so a larger passivant may have less room than one that was there as the insulator grew. In HSE06 the passivant isn't only a cap, as it also bonds to other atoms: in charge 0, Hf184. Such a charge's energies aren't those of one bond.", "HSE06": 3.1, "HISS": 3.23, "r²SCAN": 3.39}, {"member": "F", "note": "At mid-gap HSE06 has the charge +1 when bare, and 0 with the passivant. The stack was built round an H atom at this site, so a larger passivant may have less room than one that was there as the insulator grew. In HSE06 the passivant isn't only a cap, as it also bonds to other atoms: in charge 0, Hf184. Such a charge's energies aren't those of one bond.", "HSE06": 4.86, "HISS": 5.01, "r²SCAN": 5.19}, {"member": "H", "note": "At mid-gap HSE06 has the charge +1 when bare, and 0 with the passivant.", "HSE06": 2.55, "HISS": 2.64, "r²SCAN": 2.71}, {"member": "OH", "note": "At mid-gap HSE06 has the charge +1 when bare, and 0 with the passivant. The stack was built round an H atom at this site, so a larger passivant may have less room than one that was there as the insulator grew. In HSE06 the passivant isn't only a cap, as it also bonds to other atoms: in charge 0, Hf184. Such a charge's energies aren't those of one bond.", "HSE06": 3.89, "HISS": 4.04, "r²SCAN": 4.16}], "agreement": {"margin": 0.05, "all methods": {"on_each_member's_sign": {"agree": 4, "disagree": 0}, "on_each_pair's_order": {"agree": 6, "disagree": 0}}, "HISS against HSE06": {"on_each_member's_sign": {"agree": 4, "disagree": 0}, "on_each_pair's_order": {"agree": 6, "disagree": 0}, "mean_difference": 0.13, "mean_absolute_difference_as_percent_of_the_mean_size": 3.6, "mean_absolute_difference_in_changes_between_members_as_percent_of_their_mean_size": 2.6}, "r²SCAN against HSE06": {"on_each_member's_sign": {"agree": 4, "disagree": 0}, "on_each_pair's_order": {"agree": 6, "disagree": 0}, "mean_difference": 0.263, "mean_absolute_difference_as_percent_of_the_mean_size": 7.3, "mean_absolute_difference_in_changes_between_members_as_percent_of_their_mean_size": 6.9}}}, {"quantity": "the energy that passivation takes up, in eV, with atoms exchanged with their elements and the Fermi level at mid-gap in GaAs", "methods_and_checks": ["Plane-wave PAW DFT, with waves that fade out about a cutoff of 510 eV and end at 561, the one k-point (¼, ¼, ¼) and 0.01 eV of Gaussian smearing. The meta-GGA r²SCAN and the screened hybrid HSE06 each relaxed all the atoms, at a fixed lattice. The learned potential PET-MAD proposed the forms. Each defect is in its lowest held charge, and a group such as OH is whole unless a note says otherwise. A layer's band edges are calculated apart, in the same functional on a k-mesh, and lined up by the potential at its inner atoms. They are the bulk material's, and lack a thin layer's confinement, though a monolayer's are those of the lone sheet. A crystal's have r²SCAN's shift from spin–orbit coupling, which nothing else has, and a glass's lie in the tails of its bands. Against 10 measured activation energies of H₂'s reaction with dangling bonds and of the H's loss, with zero-point terms, HSE06 was 0.35 eV off on average (16% of their size). That missed our marks, but beat predicting no change between like cases. The others' mean misses were: HISS 0.36 eV (17%), r²SCAN 0.39 eV (18%). At the Si and Ge of a channel, its barriers counted from H₂ in the gas were on average 0.33 eV too low (21%), and its energies to free an H atom 0.48 eV too high (18%). Some of the measured barriers count from H₂ dissolved in the oxide, which could move that first error by 0.1 eV (6%) either way. Those are all in Si, SiGe, SiC or SiO₂, and no other material's, passivant's or step's energy was checked. r²SCAN's anharmonic X–H stretches were on average 2.6% from 12 measured ones, some of them on free surfaces. That failed our check, as it did no better between like cases than predicting no change. Against 10 measured levels of dangling bonds at Si and SiC under SiO₂, HSE06 was 0.58 eV off on average (28% of the gap). That failed our check, as it did no better between like cases than predicting no change. On Si its +1/0 levels were on average 0.31 eV too low (28%), and its 0/−1 levels 0.13 eV too high (12%). On SiC those of a C adatom over a second-layer C, which may not be the measured centre, were 2.01 eV too high (62%). Against 46 measured levels of main-group defects in bulk crystals, placed in the middle of such stacks' channels, HSE06 gave a value for 43, and was 0.13 eV off on average (7% of the gap). That missed our marks, but beat predicting no change between like cases. Against 24 measured levels of transition metals placed likewise, HSE06 was 0.18 eV off on average (13% of the gap). That passed our check. Against 9 measured levels in insulators, which are less surely assigned, HSE06 gave a value for 7, and was 0.54 eV off on average (8% of the insulator's calculated gap), mostly too low. That missed our marks, but beat predicting no change between like cases. Against 36 measured valence offsets at insulators, HSE06 was 0.73 eV off on average (36% of their size), mostly too low. That missed our marks, but beat predicting no change between like cases. HSE06's isotropic hyperfine couplings were a median of 22% from 9 measured ones. That missed our marks, but beat predicting no change between like cases. For HfO₂ on GaAs(110), the HSE06 barrier for holes from GaAs into amorphous HfO₂, as a mean over its interfaces, is 0.92 eV (38%) over the median of 3 laboratories' measurements, which span 0.8 eV. For HfO₂ on GaAs(110), the HSE06 barrier for electrons from the valence edge of GaAs into amorphous HfO₂, as a mean over its interfaces, is 1.04 eV (32%) under one laboratory's measurement. On HfO₂ on GaAs(110): Its faces' As was allowed to bond to the film's metal but not to O, which sets a large dipole. One As atom there is threefold. In HSE06 the film's bands, and probably its defects' levels with them, lie 1.1 eV lower against the channel than on a cation-terminated (001) face, and the barrier for electrons is 1.0 eV in place of 2.1."], "members": [{"member": "Cl", "note": "At mid-gap HSE06 has the charge +1 when bare, and 0 with the passivant. The stack was built round an H atom at this site, so a larger passivant may have less room than one that was there as the insulator grew. In HSE06 the passivant isn't only a cap, as it also bonds to other atoms: in charge 0, Hf184. Such a charge's energies aren't those of one bond.", "HSE06": -1.8, "HISS": -2.02, "r²SCAN": -2.1}, {"member": "F", "note": "At mid-gap HSE06 has the charge +1 when bare, and 0 with the passivant. The stack was built round an H atom at this site, so a larger passivant may have less room than one that was there as the insulator grew. In HSE06 the passivant isn't only a cap, as it also bonds to other atoms: in charge 0, Hf184. Such a charge's energies aren't those of one bond.", "HSE06": -4.08, "HISS": -4.36, "r²SCAN": -4.33}, {"member": "H", "note": "At mid-gap HSE06 has the charge +1 when bare, and 0 with the passivant.", "HSE06": -0.28, "HISS": -0.38, "r²SCAN": -0.38}, {"member": "OH", "note": "At mid-gap HSE06 has the charge +1 when bare, and 0 with the passivant. The stack was built round an H atom at this site, so a larger passivant may have less room than one that was there as the insulator grew. In HSE06 the passivant isn't only a cap, as it also bonds to other atoms: in charge 0, Hf184. Such a charge's energies aren't those of one bond.", "HSE06": -3.5, "HISS": -3.81, "r²SCAN": -3.71}, {"member": "Si in place of the Ga", "note": "At mid-gap HSE06 has the charge +1 when bare, and 0 with the passivant. With the passivant: In HSE06 the far atoms' potential fits the model of charge −1 and −2 poorly, so its correction is less sure. ", "HSE06": 1.06, "HISS": 1.18, "r²SCAN": 0.98}], "agreement": {"margin": 0.05, "all methods": {"on_each_member's_sign": {"agree": 5, "disagree": 0}, "on_each_pair's_order": {"agree": 10, "disagree": 0}}, "HISS against HSE06": {"on_each_member's_sign": {"agree": 5, "disagree": 0}, "on_each_pair's_order": {"agree": 10, "disagree": 0}, "mean_difference": -0.158, "mean_absolute_difference_as_percent_of_the_mean_size": 9.6, "mean_absolute_difference_in_changes_between_members_as_percent_of_their_mean_size": 7.7}, "r²SCAN against HSE06": {"on_each_member's_sign": {"agree": 5, "disagree": 0}, "on_each_pair's_order": {"agree": 10, "disagree": 0}, "mean_difference": -0.188, "mean_absolute_difference_as_percent_of_the_mean_size": 8.8, "mean_absolute_difference_in_changes_between_members_as_percent_of_their_mean_size": 4.4}}}]}